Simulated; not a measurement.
{"formula": "Zn2SnO4", "space_group": "P4_122", "property": "a dopant's or impurity's charge states, levels and formation energy", "of": {"defect": "K on Sn's site"}, "series": ["Guests on Sn's site in Zn2SnO4 (P4_122)", "K on Sn's site in different crystals"], "results": {"r²SCAN": {"method": {"name": "r²SCAN supercell at one k-point, searched from several starting structures in PBEsol, corrected for its size, and set against HSE06's band edges, with the energies of the states that are stable or nearly so from a larger supercell of 280 atoms", "program": "VASP 6.6.1 for the supercells and the alignment of the band edges, and our DFT code for the host's permittivities, gap in HSE06 and competing phases, with our own scripts for the search, the relaxations and the size correction", "known_error": "As it's run here, against 16 measured levels of s and p elements on a site (12 in Si or Ge), this method was 0.09 eV off on average, or 7% of the gap (34% at worst), where guessing mid-gap is 31% off. That passed our mark. It gave no value for 2 more. The tests of the method as it's run here weren't blind: the calculation, and our rules for which values count, were refined after results on those cases had been seen, though nothing was fitted to them. Localised holes have come out as much as 0.8 eV too deep, which for Zn in Ga₂O₃ was 108% of the measured depth. Formation energies were checked only for 8 interstitial 3d metals in Si, and were 0.43 eV (16%) from measured ones on average, and mostly too low.", "formation_energies": "They are VASP's, all raised by 0.11 eV, which is our DFT code's difference from it on single points at a charge of −3, each with its own elements. That is because VASP's PAW files here are lighter."}, "values": {"host_band_gap_in_HSE06_eV": 3.27, "stable_charges": null, "transition_levels": [{"charges": "0/-1", "above_valence_band_eV": null, "below_conduction_band_eV": null}, {"charges": "-1/-2", "above_valence_band_eV": null, "below_conduction_band_eV": null}, {"charges": "-2/-3", "rests_on": "the carrier's orbital in the distorted cell without it, which avoids self-interaction", "above_valence_band_eV": 2.27, "below_conduction_band_eV": 1.0, "kind": "hole localised at the defect"}], "formation_energy_with_fermi_level_at_valence_band_top_eV": {"0": 6.7, "-1": null, "-2": 9.7, "-3": 11.98}, "formation_energy_with_fermi_level_in_mid_gap_eV": null, "growth_for_these_energies": {"favours_the_defect": "most", "chemical_potentials_from_elements_at_0_K_eV": {"K": -2.36, "Sn": -3.41}, "in_equilibrium_with": ["the phases into which the crystal would decompose, in its place", "O₂ gas at 1000 K and 1 bar", "solid SnO₂ from the Materials Project", "solid K₂Sn₃O₇ from the Materials Project"]}, "unpaired_electrons": {"0": 1, "-1": 0, "-2": 1, "-3": 0}}, "bader_charges": {"method": "Bader's partition of r²SCAN's density in our DFT code, on VASP's structures and spins, in units of e. They are usually much smaller than formal charges.", "by_the_cell's_charge": {"+2": {"guest": 0.84, "atom_that_it_replaces": 2.53, "nearest_neighbours": [{"element": "Zn", "count": 2, "mean_charge": 1.31}, {"element": "O", "count": 6, "mean_charge": -1.04, "in_the_perfect_crystal": -1.31}]}, "+1": {"guest": 0.83, "atom_that_it_replaces": 2.53, "nearest_neighbours": [{"element": "Zn", "count": 2, "mean_charge": 1.3}, {"element": "O", "count": 6, "mean_charge": -1.07, "in_the_perfect_crystal": -1.31}]}, "0": {"guest": 0.82, "atom_that_it_replaces": 2.53, "nearest_neighbours": [{"element": "Zn", "count": 2, "mean_charge": 1.3}, {"element": "O", "count": 6, "mean_charge": -1.13, "in_the_perfect_crystal": -1.31}]}, "−3": {"guest": 0.77, "atom_that_it_replaces": 2.53, "nearest_neighbours": [{"element": "O", "count": 6, "mean_charge": -1.31, "in_the_perfect_crystal": -1.31}]}}}, "second_code": {"method": "Our DFT code repeated the stable states in r²SCAN as single points on VASP's structures and spins, with its own PAW files and its own energies of the elements. It then searched each for a lower electronic state, with the spin free and the atoms held. The structures, the band edges, any change in a larger supercell and any hydrogen-like estimate are taken from the first calculation, so those aren't checked. For a localised carrier only the closed shell at its structure was repeated, since its energy is taken from that.", "levels_above_valence_band": {"(−2/−3)": {"VASP_eV": 2.27, "dft_eV": 2.27, "difference_as_percent_of_the_gap": -0.2}}, "search_by_charge": {"+2": "It found no state more than 0.05 eV lower.", "+1": "It found no state more than 0.05 eV lower.", "0": "It found no state more than 0.05 eV lower.", "−3": "It found no state more than 0.05 eV lower."}}}, "HSE06": {"method": {"name": "HSE06 supercell at one k-point, with the atoms relaxed from where r²SCAN left them after a search in PBEsol, and also from where the other hybrid did, and from its own state with a further hole, and corrected for its size, with r²SCAN's changes of energy in a larger supercell of 280 atoms", "program": "Our DFT code, after the semilocal runs in VASP 6.6.1, with our own scripts for the search, the relaxations and the size correction", "known_error": "As it's run here, against 18 measured levels of s and p elements on a site (13 in Si or Ge), this method was 0.08 eV off on average, or 9% of the gap (36% at worst), and mostly too high, where guessing mid-gap is 32% off. That passed our mark. The tests of the method as it's run here weren't blind: the calculation, and our rules for which values count, were refined after results on those cases had been seen, though nothing was fitted to them. It usually binds a localised hole less deeply than the study in r²SCAN does."}, "values": {"host_band_gap_eV": 3.31, "stable_charges": null, "transition_levels": [{"charges": "+1/0", "above_valence_band_eV": null, "below_conduction_band_eV": null}, {"charges": "0/-1", "above_valence_band_eV": null, "below_conduction_band_eV": null}, {"charges": "-1/-2", "above_valence_band_eV": null, "below_conduction_band_eV": null}, {"charges": "-2/-3", "above_valence_band_eV": 2.13, "below_conduction_band_eV": 1.18}]}}, "DD-RSH-CAM": {"method": {"name": "DD-RSH-CAM supercell at one k-point, with the atoms relaxed from where r²SCAN left them after a search in PBEsol, and also from where the other hybrid did, and from its own state with a further hole, and corrected for its size, with r²SCAN's changes of energy in a larger supercell of 280 atoms", "program": "Our DFT code, after the semilocal runs in VASP 6.6.1, with our own scripts for the search, the relaxations and the size correction", "known_error": "As it's run here, against 16 measured levels of s and p elements on a site (13 in Si or Ge), this method was 0.10 eV off on average, or 10% of the gap (42% at worst), and mostly too high, where guessing mid-gap is 31% off. That passed our mark. It gave no value for 2 more. The tests of the method as it's run here weren't blind: the calculation, and our rules for which values count, were refined after results on those cases had been seen, though nothing was fitted to them. Localised holes have come out over 1 eV too deep, which for Li in MgO is over 150% of the measured depth."}, "values": {"host_band_gap_eV": 4.78, "stable_charges": null, "transition_levels": [{"charges": "+1/-1", "above_valence_band_eV": null, "below_conduction_band_eV": null}, {"charges": "-1/-2", "above_valence_band_eV": null, "below_conduction_band_eV": null}, {"charges": "-2/-3", "above_valence_band_eV": 3.53, "below_conduction_band_eV": 1.25}]}}}, "explaining_quantities": {"about": "These are for the first supercell, and the charges that came out stable, except those whose energy is only an estimate. Each functional relaxes from the last one's structure, and stops once it's predicted to gain under 8 meV more (16 in r²SCAN, after its first step), so distances may be a few hundredths of an Å off its own minimum, or still the last one's. One k-point can split bonds that should be equal, by as much as 6% for a soft centre in a narrow gap, and so a splitting of that size doesn't show a real distortion. A guest's move off its site may be false too. Orbitals are Kohn–Sham ones at the supercell's one k-point, which misses the band edges, and count from that functional's own valence-band top with no correction for the cell's charge, so they aren't transition levels. The nearest atoms needn't all be bonded.", "host_band_edges_on_r²SCAN's_structure_with_the_mean_potentials_aligned": {"r²SCAN": {"valence_band_top_eV": 0.0, "conduction_band_bottom_eV": 2.01}, "HSE06": {"valence_band_top_eV": -0.96, "conduction_band_bottom_eV": 2.31}}, "host_static_permittivity_in_r²SCAN_principal_values": [10.9, 10.9, 10.9], "r²SCAN": {"moments_and_shares": "within VASP's atomic spheres", "nearest_atoms_of_the_replaced_atom_Å": {"O": [2.04, 2.04, 2.08, 2.08, 2.11, 2.11]}, "by_charge": {"+2": {"is_settled": false, "nearest_atoms_Å": {"O": [2.49, 2.54, 2.64, 2.68, 2.96, 2.99], "Zn": [2.87, 2.93]}, "guest_off_its_site_Å": 1.79, "largest_move_of_a_host_atom_Å": 2.24, "the_cell's_moment_μB": 3, "moment_on_the_guest_μB": 0.01, "highest_filled_orbital": {"eV": 0.08, "percent_on_the_guest": 0}, "lowest_empty_orbital": {"eV": 0.22, "percent_on_the_guest": 0}}, "+1": {"is_settled": false, "nearest_atoms_Å": {"O": [2.46, 2.56, 2.65, 2.67, 2.95, 2.97], "Zn": [2.87, 2.98]}, "guest_off_its_site_Å": 1.73, "largest_move_of_a_host_atom_Å": 2.29, "the_cell's_moment_μB": 2, "moment_on_the_guest_μB": 0.01, "highest_filled_orbital": {"eV": 0.36, "percent_on_the_guest": 0}, "lowest_empty_orbital": {"eV": 0.68, "percent_on_the_guest": 1}}, "0": {"is_settled": false, "nearest_atoms_Å": {"O": [2.47, 2.56, 2.57, 2.71, 2.89, 2.97], "Zn": [2.85, 2.99, 3.07, 3.08]}, "guest_off_its_site_Å": 1.66, "largest_move_of_a_host_atom_Å": 2.33, "the_cell's_moment_μB": 1, "moment_on_the_guest_μB": 0.0, "highest_filled_orbital": {"eV": 0.6, "percent_on_the_guest": 1}, "lowest_empty_orbital": {"eV": 1.21, "percent_on_the_guest": 0}}, "-2": {"is_settled": false, "nearest_atoms_Å": {"O": [2.35, 2.39, 2.43, 2.44, 2.5, 2.5]}, "guest_off_its_site_Å": 0.22, "largest_move_of_a_host_atom_Å": 0.49, "percent_of_the_trapped_carrier_on_the_guest": 7}, "-3": {"is_settled": false, "nearest_atoms_Å": {"O": [2.41, 2.41, 2.45, 2.45, 2.51, 2.51], "Zn": [2.99, 2.99, 2.99, 2.99]}, "guest_off_its_site_Å": 0.17, "largest_move_of_a_host_atom_Å": 0.49, "the_cell's_moment_μB": 0, "highest_filled_orbital": {"eV": 0.86, "percent_on_the_guest": 4}, "lowest_empty_orbital": {"eV": 2.92, "percent_on_the_guest": 0}}}}, "HSE06": {"moments_and_shares": "Hirshfeld's and Voronoi's, in our DFT code", "nearest_atoms_of_the_replaced_atom_Å": {"O": [2.03, 2.03, 2.07, 2.07, 2.1, 2.1]}, "by_charge": {"+3": {"is_settled": false, "nearest_atoms_Å": {"O": [2.41, 2.57, 2.62, 2.65, 2.89, 2.97], "Zn": [2.9, 2.91, 2.97]}, "guest_off_its_site_Å": 2.05, "largest_move_of_a_host_atom_Å": 2.05, "the_cell's_moment_μB": 0, "highest_filled_orbital": {"percent_on_the_guest": 0}, "lowest_empty_orbital": {"eV": 3.95, "percent_on_the_guest": 1}}, "+2": {"is_settled": false, "nearest_atoms_Å": {"O": [2.49, 2.54, 2.64, 2.74, 2.98, 3.05], "Zn": [2.87, 2.91, 3.1]}, "guest_off_its_site_Å": 1.83, "largest_move_of_a_host_atom_Å": 2.21, "the_cell's_moment_μB": 3, "moment_on_the_guest_μB": 0.02, "highest_filled_orbital": {"eV": 0.14, "percent_on_the_guest": 0}, "lowest_empty_orbital": {"eV": 2.01, "percent_on_the_guest": 0}}, "+1": {"is_settled": false, "nearest_atoms_Å": {"O": [2.45, 2.53, 2.67, 2.68, 2.96, 2.99], "Zn": [2.88, 2.99]}, "guest_off_its_site_Å": 1.71, "largest_move_of_a_host_atom_Å": 2.26, "the_cell's_moment_μB": 2, "moment_on_the_guest_μB": 0.02, "highest_filled_orbital": {"eV": 0.41, "percent_on_the_guest": 0}, "lowest_empty_orbital": {"eV": 2.46, "percent_on_the_guest": 2}}, "0": {"is_settled": false, "nearest_atoms_Å": {"O": [2.44, 2.51, 2.56, 2.89], "Zn": [2.9, 3.02, 3.05]}, "guest_off_its_site_Å": 1.57, "largest_move_of_a_host_atom_Å": 2.37, "the_cell's_moment_μB": 1, "moment_on_the_guest_μB": 0.01, "highest_filled_orbital": {"eV": 0.87, "percent_on_the_guest": 1}, "lowest_empty_orbital": {"eV": 3.04, "percent_on_the_guest": 1}}, "-1": {"is_settled": false, "nearest_atoms_Å": {"O": [2.36, 2.37, 2.42, 2.44, 2.48, 2.49]}, "guest_off_its_site_Å": 0.25, "largest_move_of_a_host_atom_Å": 0.51, "the_cell's_moment_μB": 2, "moment_on_the_guest_μB": 0.07, "highest_filled_orbital": {"eV": 0.34, "percent_on_the_guest": 1}, "lowest_empty_orbital": {"eV": 2.36, "percent_on_the_guest": 4}}, "-2": {"is_settled": false, "nearest_atoms_Å": {"O": [2.36, 2.39, 2.43, 2.44, 2.49, 2.51]}, "guest_off_its_site_Å": 0.22, "largest_move_of_a_host_atom_Å": 0.51, "the_cell's_moment_μB": 1, "moment_on_the_guest_μB": 0.04, "highest_filled_orbital": {"eV": 0.82, "percent_on_the_guest": 3}, "lowest_empty_orbital": {"eV": 2.43, "percent_on_the_guest": 4}}, "-3": {"is_settled": false, "nearest_atoms_Å": {"O": [2.4, 2.4, 2.43, 2.43, 2.5, 2.5], "Zn": [2.99, 2.99, 2.99, 2.99]}, "guest_off_its_site_Å": 0.16, "largest_move_of_a_host_atom_Å": 0.49, "the_cell's_moment_μB": 0, "highest_filled_orbital": {"eV": 0.92, "percent_on_the_guest": 3}, "lowest_empty_orbital": {"eV": 4.22, "percent_on_the_guest": 0}}}}, "DD-RSH-CAM": {"moments_and_shares": "Hirshfeld's and Voronoi's, in our DFT code", "nearest_atoms_of_the_replaced_atom_Å": {"O": [2.01, 2.02, 2.06, 2.06, 2.09, 2.09]}, "by_charge": {"+3": {"is_settled": false, "nearest_atoms_Å": {"O": [2.41, 2.58, 2.59, 2.65, 2.93, 2.98], "Zn": [2.93, 2.93, 2.96]}, "guest_off_its_site_Å": 2.03, "largest_move_of_a_host_atom_Å": 2.03, "the_cell's_moment_μB": 0, "highest_filled_orbital": {"eV": 0.33, "percent_on_the_guest": 0}, "lowest_empty_orbital": {"eV": 5.44, "percent_on_the_guest": 1}}, "+2": {"is_settled": false, "nearest_atoms_Å": {"O": [2.47, 2.54, 2.64, 2.74, 2.99, 3.06], "Zn": [2.89, 2.94]}, "guest_off_its_site_Å": 1.81, "largest_move_of_a_host_atom_Å": 2.22, "the_cell's_moment_μB": 3, "moment_on_the_guest_μB": 0.02, "highest_filled_orbital": {"eV": 0.18, "percent_on_the_guest": 0}, "lowest_empty_orbital": {"eV": 4.42, "percent_on_the_guest": 0}}, "+1": {"is_settled": false, "nearest_atoms_Å": {"O": [2.43, 2.54, 2.68, 2.69, 2.97, 3.01], "Zn": [2.9, 3.03]}, "guest_off_its_site_Å": 1.66, "largest_move_of_a_host_atom_Å": 2.26, "the_cell's_moment_μB": 2, "moment_on_the_guest_μB": 0.02, "highest_filled_orbital": {"eV": 0.46, "percent_on_the_guest": 0}, "lowest_empty_orbital": {"eV": 4.77, "percent_on_the_guest": 2}}, "-1": {"is_settled": false, "nearest_atoms_Å": {"O": [2.36, 2.37, 2.41, 2.43, 2.48, 2.48]}, "guest_off_its_site_Å": 0.22, "largest_move_of_a_host_atom_Å": 0.5, "the_cell's_moment_μB": 2, "moment_on_the_guest_μB": 0.07, "highest_filled_orbital": {"eV": 0.41, "percent_on_the_guest": 1}, "lowest_empty_orbital": {"eV": 4.75, "percent_on_the_guest": 5}}, "-2": {"is_settled": false, "nearest_atoms_Å": {"O": [2.36, 2.39, 2.42, 2.43, 2.49, 2.5]}, "guest_off_its_site_Å": 0.19, "largest_move_of_a_host_atom_Å": 0.51, "the_cell's_moment_μB": 1, "moment_on_the_guest_μB": 0.04, "highest_filled_orbital": {"eV": 0.94, "percent_on_the_guest": 3}, "lowest_empty_orbital": {"eV": 4.92, "percent_on_the_guest": 5}}, "-3": {"is_settled": false, "nearest_atoms_Å": {"O": [2.4, 2.4, 2.43, 2.43, 2.5, 2.5]}, "guest_off_its_site_Å": 0.14, "largest_move_of_a_host_atom_Å": 0.49, "the_cell's_moment_μB": 0, "highest_filled_orbital": {"eV": 1.07, "percent_on_the_guest": 3}, "lowest_empty_orbital": {"eV": 5.73, "percent_on_the_guest": 0}}}}}, "structure": {"host": {"relaxed_in": "r²SCAN", "relaxed_by": "our DFT code", "cell": {"a": 6.133, "c": 8.615}, "sites": [["Zn", "4a", 0, 0.225, 0], ["Zn", "4c", 0.2538, 0.2538, 0.375], ["Sn", "4b", 0.5, 0.2339, 0], ["O", "8d", 0.0103, 0.2554, 0.7561], ["O", "8d", 0.2574, 0.4776, 0.9901]], "starting_structure": "a calculated one from the Alexandria database"}, "defect_in_r²SCAN": {"supercell_vectors_Å": [[6.133, 6.133, -8.615], [6.133, -6.133, -8.615], [-6.133, 6.133, -8.615]], "the_16_nearest_atoms_from_the_guest_by_charge_Å": {"+2, not settled": [["O", -1.19, 1.42, -1.66], ["O", -0.88, 0.61, 2.31], ["O", -1.05, -1.76, -1.66], ["O", -2.63, -0.25, 0.45], ["Zn", 2.22, 1.68, 0.68], ["Zn", 0.61, -2.65, -1.08], ["O", 2.09, 1.52, -1.45], ["O", 0.62, 2.84, 0.7], ["Zn", -2.67, -0.02, -1.6], ["Zn", 0.48, 1.52, -2.67], ["O", 2.15, -1.63, -1.59], ["Zn", 1.0, -0.02, 3.03], ["O", -0.9, -1.77, 2.82], ["O", 0.48, -3.38, 0.69], ["Zn", -2.55, -1.77, 1.7], ["O", -1.1, 1.79, 2.86]], "+1, not settled": [["O", -1.17, 1.36, -1.69], ["O", -0.86, 0.54, 2.35], ["O", -2.59, -0.32, 0.43], ["O", -1.01, -1.82, -1.67], ["Zn", 2.27, 1.61, 0.68], ["O", 0.69, 2.79, 0.69], ["Zn", 0.64, -2.69, -1.09], ["O", 2.13, 1.46, -1.47], ["Zn", 0.5, 1.46, -2.68], ["Zn", -2.65, -0.05, -1.62], ["O", 2.19, -1.69, -1.59], ["Zn", 1.02, -0.08, 3.02], ["O", -0.87, -1.84, 2.82], ["O", -1.08, 1.77, 2.82], ["Zn", -2.51, -1.81, 1.69], ["O", 0.52, -3.44, 0.68]], "0, not settled": [["O", -1.14, 1.32, -1.75], ["O", -2.5, -0.35, 0.43], ["O", -0.87, 0.41, 2.39], ["O", -1.0, -1.89, -1.67], ["Zn", 2.3, 1.54, 0.67], ["O", 0.73, 2.72, 0.66], ["O", 2.17, 1.39, -1.48], ["Zn", 0.65, -2.72, -1.07], ["Zn", -2.63, -0.14, -1.58], ["Zn", 0.54, 1.4, -2.69], ["Zn", 0.98, -0.15, 2.99], ["O", 2.22, -1.75, -1.59], ["O", -1.05, 1.71, 2.84], ["Zn", -2.48, -1.81, 1.65], ["O", -0.86, -1.97, 2.83], ["O", 0.55, -3.51, 0.67]], "-2, not settled": [["O", -1.84, -1.44, -0.18], ["O", 1.91, -1.44, 0.16], ["O", 0.32, 0.33, 2.38], ["O", -0.24, 0.33, -2.4], ["O", -1.71, 1.82, -0.14], ["O", 1.75, 1.79, 0.09], ["Zn", 1.74, -1.18, 2.12], ["Zn", -3.01, 0.26, -0.05], ["Zn", 3.02, 0.15, -0.04], ["Zn", -1.64, -1.14, -2.28], ["Sn", 1.66, 1.82, 2.1], ["Sn", -1.58, 1.84, -2.15], ["Zn", 1.59, -2.8, -1.09], ["Zn", -1.51, -2.89, 1.11], ["Zn", -1.42, 0.35, 3.21], ["O", 0.12, -2.82, 2.2]], "-3, not settled": [["O", 1.88, -1.49, 0.19], ["O", -1.88, -1.49, -0.19], ["O", -0.28, 0.29, -2.41], ["O", 0.28, 0.29, 2.41], ["O", 1.77, 1.78, 0.12], ["O", -1.77, 1.78, -0.13], ["Zn", -1.68, -1.23, -2.14], ["Zn", 2.99, 0.1, 0.0], ["Zn", -2.99, 0.1, 0.0], ["Zn", 1.68, -1.23, 2.15], ["Sn", 1.64, 1.77, 2.13], ["Sn", -1.64, 1.77, -2.13], ["Zn", 1.54, -2.84, -1.06], ["Zn", -1.54, -2.84, 1.06], ["Zn", -1.45, 0.3, 3.22], ["Zn", 1.45, 0.3, -3.22]]}}}, "notes": {"on all the methods": ["Charges from +3 to −3 were calculated, in a supercell of 112 atoms whose images lie 12.2 Å apart. There, at one mean-value k-point, away from Γ, VASP relaxed 120 defect structures with PBEsol, and then, with r²SCAN, the best at each charge that the defect held. A relaxation stops, often at its first step in the second functional, once it is predicted to gain under 4 meV more in the first or 8 meV in the second (16 after its first step), and that gain is counted. One that runs out of steps may have up to 50 meV left. The size correction (after Kumagai and Oba) uses a static permittivity of 10.9. Of the structures in PBEsol, 56 began from random distortions, at charges of +2, +1, 0, −1, −2 and −3, and twelve of these came to no usable end. Where PBEsol left other forms near the best there, the lowest few were relaxed in r²SCAN too. Last, six in PBEsol began from the best structure of a nearby charge. That stage found no clearly lower state that is counted.", "Only the nearest neighbours are listed, so longer bonds may be left out.", "Every value leaves out spin–orbit coupling, which in r²SCAN hardly changes the host's gap.", "The host was relaxed with its symmetry kept. On a coarser k-mesh that both codes took, VASP's gap with the supercell's PAW files differs from our DFT code's in HSE06 by −0.052 eV (−1.6%), and in DD-RSH-CAM by −0.070 eV (−1.5%). The conduction-band bottom is set by our DFT code's gap, so depths below it from VASP's cells would change by as much against VASP's own.", "DD-RSH-CAM's share of exact exchange comes from the electronic permittivity in r²SCAN, and wasn't made self-consistent. Fitted to the screening in the random-phase approximation on r²SCAN's bands, its inverse range is 1.46 Å⁻¹.", "The search can still miss a lower structure. In 91 settled defects of a random sample, twelve further random starting structures at each charge that they held lowered the least energy at some Fermi level by over 0.1 eV in 11, in r²SCAN's first supercell. The median of those falls was 0.4 eV (17% of the gap), and the largest 1.9 eV. Counting unstable charges too, 27 of 424 states fell by over 0.1 eV. This record's values include no such further random structures.", "To scale any error here, 0.1 eV is 3.1% of this crystal's gap in HSE06. The tests and other runs of ours that the methods' notes cite mostly used earlier builds of the programs."], "on r²SCAN": ["Aligned by the mean electrostatic potential, HSE06's valence-band top lies 0.96 eV below r²SCAN's, and its conduction-band bottom 0.30 eV above r²SCAN's, whose gap is 2.01 eV with the supercell's settings. Unless it is said below, a deep level stays put while those edges move, so its depth changes by that edge's shift.", "With r²SCAN, VASP also relaxed the states that are stable or nearly so in a larger supercell, of 280 atoms whose images lie 16.2 Å apart, and corrected them likewise. That changed their energies by +0.04 eV at +2, +0.07 eV at +1, +0.03 eV at 0, −0.09 eV at −1, −0.06 eV at −2, −0.04 eV at −2 with the hole trapped and −0.16 eV at −3. The results include those changes, while the structures and the relaxation that follows a capture are the first cell's. Any other charge takes the change of the nearest one that was repeated without a trapped carrier. Counting from the valence-band top, the first cell alone gave (+2/+1) at 0.85 eV; (+1/0) at 1.44 eV; (0/−2) unsettled at 1.54 eV; (−2/−3) at 2.39 eV. Not all of that is settled. A still larger cell might move (−2/−3) by up to as much again, either way.", "The charges' crossing (0/−3) lies 1.76 eV above the valence-band top. At the level (−2/−3) the hole is localised on a single O (one with 1 K and 3 Zn neighbours). Its energy is taken from the orbital that it empties, in the distorted cell with that orbital filled, since r²SCAN would spread it out, and moves with the valence-band top from r²SCAN to HSE06.", "At a charge of −3, it has 6 O at 2.41 to 2.51 Å, where Sn had 6 O at 2.03 to 2.11 Å. At a charge of 0, with one unpaired electron and 83% of the atoms' spin on three O, it has 6 O at 2.47 to 2.97 Å and 2 Zn at 2.85 to 2.99 Å, where Sn had 6 O at 2.03 to 2.11 Å (of which 2 O are now 3.48 to 3.80 Å away), and lies 1.7 Å off the site, and one O atom has moved 2.3 Å off its site, and two O have formed a bond of 1.39 Å. At a charge of +1, with two unpaired electrons and 76% of the atoms' spin on three O, it has 6 O at 2.46 to 2.97 Å and 2 Zn at 2.87 to 2.98 Å, where Sn had 6 O at 2.03 to 2.11 Å and 1 Zn at 3.07 Å (of which 2 O are now 3.50 to 3.83 Å away), and lies 1.7 Å off the site, and one O atom has moved 2.3 Å off its site, and two O have formed a bond of 1.33 Å. At a charge of +2, with three unpaired electrons and 64% of the atoms' spin on four O, it has 6 O at 2.49 to 2.99 Å and 2 Zn at 2.87 to 2.93 Å, where Sn had 6 O at 2.03 to 2.11 Å (of which 2 O are now 3.55 to 3.86 Å away), and lies 1.8 Å off the site, and one O atom has moved 2.2 Å off its site, and two O have formed a bond of 1.33 Å. At a charge of −2 the defect has the localised hole. 74% of its orbital is on one O, with 7% on one K nearby. The O's 3 bonds to Zn, of 1.87 to 1.98 Å, lengthen by between 0.09 and 0.16 Å, and its bond to K, of 2.41 Å, shortens by 0.06 Å.", "At a charge of −1 it or the atoms near it can rearrange, but the best such structure that was found misses being stable by 0.22 eV where it comes nearest: it has 6 O at 2.36 to 2.45 Å, where Sn had 6 O at 2.03 to 2.11 Å, and lies 0.4 Å off the site, and 2 O atoms have moved 0.9 Å off their sites, and two O have formed a bond of 1.51 Å.", "These energies put the crystal 7 meV per atom above its competing phases of other formulas, which is within the functional's error, so it is taken as level with them, which narrows the chemical potentials' range or fixes them.", "The following capture's numbers are only for information, and aren't settled, since the energy of one of its two charges isn't. At a charge of −1 the defect can capture a hole from the valence-band top, which frees 1.72 eV. Of that relaxation, 0.24 eV is the correction for the cell's size, mostly for the ions' polarisation beyond it. The motion and its forces are only those within the cell. An atom moves by 1.5 Å or more, even to the nearest copy of the final structure. By the forces that set off that motion, the phonons' mean energy is 28 meV, and so the Huang–Rhys factor is 24. That makes the band 0.33 eV wide at half its height in the cold, and 0.46 eV at 300 K. The two states' parabolas cross 0.39 eV up, which is the classical barrier to capture without light. Any error in HSE06's gap passes into these energies. This capture is at the level (0/−1), 1.72 eV above the valence-band top and 1.55 eV below the conduction-band bottom. That isn't among the levels above, since the state at a charge of −1 misses being stable by 0.22 eV where it comes nearest. In that state, it has 6 O at 2.36 to 2.45 Å, where Sn had 6 O at 2.03 to 2.11 Å, and lies 0.4 Å off the site, and 2 O atoms have moved 0.9 Å off their sites, and two O have formed a bond of 1.51 Å.", "At a charge of +2 the last hole lies on the host, is repelled by the defect, and is bound by less than the valence-band top moves from r²SCAN to HSE06, so that charge isn't counted. At a charge of +1, but for the move of the valence-band top to HSE06's, holes are bound hardly more deeply than in the perfect crystal, if at all, and may lie on the host. So that charge isn't counted. The closed shell at a charge of −1 came out unstable beside a stable open one, from whose structure it may not have been started. So a lower form or spin of it may have been missed, and its energy and levels aren't settled. That charge may be the lowest in mid-gap, so the energy there isn't settled. By this method a hole also traps itself in the perfect crystal, by 0.42 eV, so no more than the rest of its depth binds it to the defect. Whether a charge more positive than 0 is stable isn't known, since that turns on an energy that this method can't give.", "These numbers aren't settled, and are only for information. The charges that came out stable are +2, +1, 0, −2 and −3. With the Fermi level at the valence-band top, the formation energy came out at 6.59 eV at a charge of +3, 4.42 eV at +2, 5.30 eV at +1 and 8.42 eV at −1. Counted from the valence-band top, the runs put the level (+2/+1) at 0.88 eV, the level (+1/0) at 1.40 eV and the level (0/−2) at 1.50 eV. In mid-gap the formation energy came out at 6.43 eV.", "O₂ is taken as no richer than at 1000 K and 1 bar, and all else is at 0 K.", "The supercell's shape and volume were held, and the strain around this K reaches its images, so the formation energies may be too high or too low.", "The size correction reaches 1.7 eV in the first supercell, so the energy at a charge of −3 is less sure. HSE06 often makes so wide a gap too narrow, by a few tenths of an eV or, in the widest, by over 2 eV, so levels may lie further from one edge or both than is given, and one just inside the true gap may be missed. The edges' error also passes into the formation energies of charged states, and of those with a shallow or localised carrier.", "The chemical potentials rest on energies at 0 K in r²SCAN, by our DFT code, of the elements, the host and any competing phases, each relaxed within its symmetry and searched for lower magnetic states in small cells. Those phases were picked from lists of known and predicted crystals by earlier calculations and learned potentials' estimates, so one may have been missed. Unmeasured cells that seem to be only the host with a little of the guest weren't counted.", "The potentials depend on a compound of which our lists have no measured structure. If it isn't really so stable, the defect would usually cost less.", "Between the charges +2 and +1 this K's Bader charge changes by only 0.01 e, so the carriers that make that difference probably lie mostly on the host's atoms.", "Between the charges +1 and 0 this K's Bader charge changes by only 0.01 e, so the carriers that make that difference probably lie mostly on the host's atoms.", "Between the charges 0 and −3 this K's Bader charge changes by only 0.05 e, so the carriers that make that difference probably lie mostly on the host's atoms."], "on HSE06": ["Our DFT code then relaxed the perfect cell and eleven of the defect's structures in HSE06, on the same lattice. The perfect cell's atoms moved by up to 0.02 Å, which gained 0.13 eV, and the defect's structures were given the same moves beforehand. The valence-band top and the gap of 3.31 eV are HSE06's by our DFT code for the crystal's own cell, whose atoms were relaxed likewise, but on a k-mesh and with its symmetry kept. That widened the gap by 0.04 eV.", "The study in r²SCAN has these doubts. At a charge of +2 the last hole lies on the host, is repelled by the defect, and is bound by less than the valence-band top moves from r²SCAN to HSE06, so that charge isn't counted. At a charge of +1, but for the move of the valence-band top to HSE06's, holes are bound hardly more deeply than in the perfect crystal, if at all, and may lie on the host. So that charge isn't counted. The closed shell at a charge of −1 came out unstable beside a stable open one, from whose structure it may not have been started. So a lower form or spin of it may have been missed, and its energy and levels aren't settled. That charge may be the lowest in mid-gap, so the energy there isn't settled. By this method a hole also traps itself in the perfect crystal, by 0.42 eV, so no more than the rest of its depth binds it to the defect. Whether a charge more positive than 0 is stable isn't known, since that turns on an energy that this method can't give. But for a further hole, the hybrid started only from its structures and what those became in the other hybrid, so a level beside a charge of +1 and −1 isn't settled here either.", "A charge of +3 isn't counted, since its last carriers may belong to the host, and stay near the defect only in so small a cell. But it may be a real state of the defect.", "A charge of +2 isn't counted, since in r²SCAN the last carrier at +2 lies on the host, and is repelled by the defect.", "At each structure's end our DFT code searched for a lower electronic state, with the net spin free. The atoms were held in that search, so it can miss a state that is lower only once they have moved. For the states that count it found none more than 0.03 eV lower.", "At a charge of +3 the defect was also relaxed from the structure and spin that it first had in DD-RSH-CAM, which gave the state that counts, whose gain on relaxing is from there. At a charge of −1 the defect was also relaxed from this hybrid's state at a charge of −2, with a further hole put on another O nearby, which gave the state that counts, whose gain on relaxing is from there. It takes the larger supercell's change at −2, whatever is said of its own charge. At a charge of 0 the defect was also relaxed from this hybrid's state at a charge of −1, with a further hole put on another O nearby, which gave no clearly lower state with that hole trapped.", "With r²SCAN, VASP also relaxed the states that are stable or nearly so in a larger supercell, of 280 atoms whose images lie 16.2 Å apart, and corrected them likewise. That changed their energies by +0.04 eV at +2, +0.07 eV at +1, +0.03 eV at 0, −0.09 eV at −1, −0.04 eV at −2 and −0.16 eV at −3. HSE06 wasn't run in that cell, and its energies at those charges are given the same changes. A still larger cell might move a level by up to as much again, either way. Any other charge takes the change of the nearest one that was repeated without a trapped carrier. Where its own hole is spread and not trapped, that state takes the change of the one without it.", "As the Fermi level rises through the gap, the defect's charge seems to go from +3 to +2, then +1, then 0, then −1, then −2, then −3. (+3/+2) isn't settled, and came out 0.55 eV above the valence-band top and 2.76 eV below the conduction-band bottom. (+2/+1) isn't settled, and came out 0.62 eV above the valence-band top and 2.69 eV below the conduction-band bottom. (+1/0) isn't settled, and came out 1.41 eV above the valence-band top and 1.90 eV below the conduction-band bottom. (0/−1) isn't settled, and came out 1.46 eV above the valence-band top and 1.85 eV below the conduction-band bottom. (−1/−2) isn't settled, and came out 1.92 eV above the valence-band top and 1.39 eV below the conduction-band bottom. (−2/−3) lies 2.13 eV above the valence-band top and 1.18 eV below the conduction-band bottom.", "Counting from the valence-band top, the study from r²SCAN's energies, in HSE06's gap of 3.27 eV on r²SCAN's structure, has (+2/+1) at 0.88 eV; (+1/0) at 1.40 eV; (0/−2) unsettled at 1.50 eV; (−2/−3) at 2.27 eV. That study's energy at a charge of −2 isn't plain r²SCAN's, whose self-interaction tends to spread a carrier. The trapped hole's energy is taken from its orbital, as calculated in the same structure without that carrier. Not all of that study's levels are settled.", "At a charge of −3, it has 6 O at 2.40 to 2.50 Å, where Sn had 6 O at 2.02 to 2.10 Å. At a charge of −2, with one unpaired electron and 83% of the atoms' spin on one O, it has 6 O at 2.36 to 2.51 Å, where Sn had 6 O at 2.02 to 2.10 Å. At a charge of −1, with two unpaired electrons and 84% of the atoms' spin on two O, it has 6 O at 2.36 to 2.49 Å, where Sn had 6 O at 2.02 to 2.10 Å. At a charge of 0, with one unpaired electron and 89% of the atoms' spin on two O, it has 5 O at 2.44 to 2.89 Å and 1 Zn at 2.90 Å, where Sn had 6 O at 2.02 to 2.10 Å and 1 Zn at 3.07 Å (of which 2 O are now 3.42 to 3.71 Å away), and lies 1.6 Å off the site, and one O atom has moved 2.4 Å off its site, and two O have formed a bond of 1.30 Å. At a charge of +1, with two unpaired electrons and 89% of the atoms' spin on three O, it has 5 O at 2.45 to 2.96 Å and 2 Zn at 2.88 to 2.99 Å, where Sn had 6 O at 2.02 to 2.10 Å and 1 Zn at 3.07 Å (of which 2 O are now 3.48 to 3.82 Å away), and lies 1.7 Å off the site, and one O atom has moved 2.3 Å off its site, and two O have formed a bond of 1.30 Å.", "The defect's own relaxation in HSE06 gained 0.07 eV at +3, 0.34 eV at +2, 0.14 eV at +1, 0.25 eV at 0, 0.67 eV at −1, 0.32 eV at −2 and 0.02 eV at −3. With self-interaction taken out, the study in r²SCAN traps a hole 2.27 eV from the valence-band top, at a charge of −2. Methods can differ by half an eV or more on such a carrier, even on one structure.", "The following capture's numbers are only for information, and aren't settled, since its level isn't. At a charge of 0 the defect can capture an electron from the conduction-band bottom, which frees 1.85 eV. Its luminescence isn't settled, since with the atoms held the charge of −1 didn't stay on the defect, so these numbers are only for information. Of that relaxation, 0.18 eV is the correction for the cell's size, mostly for the ions' polarisation beyond it. The motion and its forces are only those within the cell. An atom moves by 1.5 Å or more, even to the nearest copy of the final structure. Any error in HSE06's gap passes into these energies. So this capture's relaxation may include a step from one well to another, which one pair of parabolas doesn't describe, and no phonon energy, Huang–Rhys factor, barrier or width is given.", "HSE06 often makes so wide a gap too narrow, by a few tenths of an eV or, in the widest, by over 2 eV, so levels may lie further from one edge or both than is given, and one just inside the true gap may be missed.", "The search can miss holes that are trapped on separate anions, and the hybrid was given a further start for them only where its notes say so, on one choice of atoms. So a state with several holes may lie lower than any here, by some tenths of an eV or more, which would move or add levels on the valence band's side.", "A further hole began with its spin parallel to the others. "], "on DD-RSH-CAM": ["Our DFT code then relaxed the perfect cell and eleven of the defect's structures in DD-RSH-CAM, on the same lattice. The perfect cell's atoms moved by up to 0.04 Å, which gained 0.55 eV, and the defect's structures were given the same moves beforehand. The valence-band top and the gap of 4.78 eV are DD-RSH-CAM's by our DFT code for the crystal's own cell, whose atoms were relaxed likewise, but on a k-mesh and with its symmetry kept. That widened the gap by 0.08 eV. DD-RSH-CAM's share of exact exchange falls from 100% at short range to 24% at long range, which is the inverse of the crystal's electronic permittivity, and is half way between at 0.3 Å.", "The study in r²SCAN has these doubts. At a charge of +2 the last hole lies on the host, is repelled by the defect, and is bound by less than the valence-band top moves from r²SCAN to HSE06, so that charge isn't counted. At a charge of +1, but for the move of the valence-band top to HSE06's, holes are bound hardly more deeply than in the perfect crystal, if at all, and may lie on the host. So that charge isn't counted. The closed shell at a charge of −1 came out unstable beside a stable open one, from whose structure it may not have been started. So a lower form or spin of it may have been missed, and its energy and levels aren't settled. That charge may be the lowest in mid-gap, so the energy there isn't settled. By this method a hole also traps itself in the perfect crystal, by 0.42 eV, so no more than the rest of its depth binds it to the defect. Whether a charge more positive than 0 is stable isn't known, since that turns on an energy that this method can't give. But for a further hole, the hybrid started only from its structures and what those became in the other hybrid, so a level beside a charge of +1 and −1 isn't settled here either.", "A charge of +3 isn't counted, since its last carriers may belong to the host, and stay near the defect only in so small a cell. But it may be a real state of the defect.", "A charge of +2 isn't counted, since in r²SCAN the last carrier at +2 lies on the host, and is repelled by the defect.", "At each structure's end our DFT code searched for a lower electronic state, with the net spin free. The atoms were held in that search, so it can miss a state that is lower only once they have moved. For the states that count it found none more than 0.03 eV lower.", "At a charge of +3 the defect was also relaxed from the structure and spin that it first had in HSE06, which gave no clearly lower state that it holds tightly. At a charge of −1 the defect was also relaxed from this hybrid's state at a charge of −2, with a further hole put on another O nearby, which gave the state that counts, whose gain on relaxing is from there. It takes the larger supercell's change at −2, whatever is said of its own charge. At a charge of 0 the defect was also relaxed from this hybrid's state at a charge of −1, with a further hole put on another O nearby, which gave the state that counts, whose gain on relaxing is from there. It takes the larger supercell's change at −1, whatever is said of its own charge.", "With r²SCAN, VASP also relaxed the states that are stable or nearly so in a larger supercell, of 280 atoms whose images lie 16.2 Å apart, and corrected them likewise. That changed their energies by +0.04 eV at +2, +0.07 eV at +1, +0.03 eV at 0, −0.09 eV at −1, −0.04 eV at −2 and −0.16 eV at −3. DD-RSH-CAM wasn't run in that cell, and its energies at those charges are given the same changes. A still larger cell might move a level by up to as much again, either way. Any other charge takes the change of the nearest one that was repeated without a trapped carrier. Where its own hole is spread and not trapped, that state takes the change of the one without it.", "As the Fermi level rises through the gap, the defect's charge seems to go from +3 to +2, then +1, then −1, then −2, then −3. (+3/+2) isn't settled, and came out 1.00 eV above the valence-band top and 3.78 eV below the conduction-band bottom. (+2/+1) isn't settled, and came out 1.96 eV above the valence-band top and 2.82 eV below the conduction-band bottom. (+1/−1) isn't settled, and came out 2.40 eV above the valence-band top and 2.38 eV below the conduction-band bottom. It takes more than one electron at once (negative U), and there the charge 0 lies 0.16 eV higher. (−1/−2) isn't settled, and came out 3.31 eV above the valence-band top and 1.47 eV below the conduction-band bottom. (−2/−3) lies 3.53 eV above the valence-band top and 1.25 eV below the conduction-band bottom.", "Counting from the valence-band top, the study from r²SCAN's energies, in HSE06's gap of 3.3 eV, has (+2/+1) at 0.88 eV; (+1/0) at 1.40 eV; (0/−2) unsettled at 1.50 eV; (−2/−3) at 2.27 eV. That puts (+2/+1) 2.39 eV, (+1/0) 1.87 eV and (−2/−3) 1.00 eV below HSE06's conduction-band bottom. That study's energy at a charge of −2 isn't plain r²SCAN's, whose self-interaction tends to spread a carrier. The trapped hole's energy is taken from its orbital, as calculated in the same structure without that carrier. Not all of that study's levels are settled.", "At a charge of −3, it has 6 O at 2.40 to 2.50 Å, where Sn had 6 O at 2.01 to 2.09 Å. At a charge of −2, with one unpaired electron and 89% of the atoms' spin on one O, it has 6 O at 2.36 to 2.50 Å, where Sn had 6 O at 2.01 to 2.09 Å. At a charge of −1, with two unpaired electrons and 89% of the atoms' spin on two O, it has 6 O at 2.36 to 2.48 Å, where Sn had 6 O at 2.01 to 2.09 Å. At a charge of +1, with two unpaired electrons and 93% of the atoms' spin on three O, it has 4 O at 2.43 to 2.69 Å and 1 Zn at 2.90 Å, where Sn had 6 O at 2.01 to 2.09 Å and 1 Zn at 3.07 Å (of which 3 O are now 2.97 to 3.80 Å away), and lies 1.7 Å off the site, and one O atom has moved 2.3 Å off its site, and two O have formed a bond of 1.28 Å. At a charge of +2, with three unpaired electrons and 93% of the atoms' spin on four O, it has 5 O at 2.47 to 2.99 Å and 2 Zn at 2.89 to 2.94 Å, where Sn had 6 O at 2.01 to 2.09 Å and 1 Zn at 3.07 Å (of which 3 O are now 3.06 to 4.04 Å away), and lies 1.8 Å off the site, and one O atom has moved 2.2 Å off its site, and two O have formed a bond of 1.28 Å.", "The defect's own relaxation in DD-RSH-CAM gained 5.33 eV at +3, 0.66 eV at +2, 0.28 eV at +1, 0.94 eV at 0, 0.67 eV at −1, 0.53 eV at −2 and 0.03 eV at −3. With self-interaction taken out, the study in r²SCAN traps a hole 2.27 eV from the valence-band top, at a charge of −2. Methods can differ by half an eV or more on such a carrier, even on one structure.", "The following capture's numbers are only for information, and aren't settled, since one of its two states isn't counted as stable. At a charge of 0 the defect can capture an electron from the conduction-band bottom, which frees 2.54 eV. Of that relaxation, 0.29 eV is the correction for the cell's size, mostly for the ions' polarisation beyond it. The motion and its forces are only those within the cell. By the forces that set off that motion, the phonons' mean energy is 46 meV, and so the Huang–Rhys factor is 29. That makes the band 0.59 eV wide at half its height in the cold, and 0.70 eV at 300 K. The two states' parabolas cross 0.26 eV up, which is the classical barrier to capture without light. Any error in DD-RSH-CAM's gap passes into these energies. This capture is at the level (0/−1), 2.24 eV above the valence-band top and 2.54 eV below the conduction-band bottom. That isn't among the levels above, since the state at a charge of 0 misses being stable by 0.16 eV where it comes nearest. In that state, with three unpaired electrons and 89% of the atoms' spin on three O, it has 6 O at 2.36 to 2.47 Å, where Sn had 6 O at 2.01 to 2.09 Å.", "In our tests on oxides of Zn, Cd or main-group metals, DD-RSH-CAM's gap was usually wider than the measured one, in nine of them by 0.7 eV on average. So this gap may be too wide, and levels may lie nearer one edge or both than is given.", "The search can miss holes that are trapped on separate anions, and the hybrid was given a further start for them only where its notes say so, on one choice of atoms. So a state with several holes may lie lower than any here, by some tenths of an eV or more, which would move or add levels on the valence band's side.", "A further hole began with its spin parallel to the others. "]}, "run_times": ["HSE06 single point, with a search for lower states, in our DFT code (112 atoms): 18 s on one H100.", "HSE06 relaxation, with a search for lower states, in our DFT code (112 atoms): 21 s on one H200.", "HSE06 band edges of the host in our DFT code (28 atoms): 30 s on 16 vCPUs (AMD EPYC).", "HSE06 relaxation of the host's own cell in our DFT code (28 atoms): 87 s on 8 vCPUs (AMD EPYC).", "HSE06 band edges of the host in our DFT code (28 atoms): 61 s on 8 vCPUs (AMD EPYC).", "HSE06 relaxation, with a search for lower states, in our DFT code, 11 runs (112 atoms): 1,586 to 11,298 s each on 16 vCPUs (AMD EPYC, Intel Xeon).", "DD-RSH-CAM single point, with a search for lower states, in our DFT code, 2 runs (112 atoms): 419 to 1,112 s each on 16 vCPUs (AMD EPYC).", "DD-RSH-CAM relaxation, with a search for lower states, in our DFT code, 13 runs (112 atoms): 544 to 10,255 s each on 16 vCPUs (AMD EPYC, Intel Xeon).", "DD-RSH-CAM band edges of the host in our DFT code (28 atoms): 41 s on 16 vCPUs (AMD EPYC).", "DD-RSH-CAM relaxation of the host's own cell in our DFT code (28 atoms): 169 s on 8 vCPUs (Intel Xeon).", "DD-RSH-CAM band edges of the host in our DFT code (28 atoms): 123 s on 8 vCPUs (AMD EPYC).", "HSE06 single point, with a search for lower states, in our DFT code (112 atoms): 464 s on 16 vCPUs (AMD EPYC).", "HSE06 single point of a reference in our DFT code, 2 runs (1 to 2 atoms): 16 to 22 s each on 8 vCPUs (AMD EPYC).", "r²SCAN single point, with a search for lower states, in our DFT code, 6 runs (112 atoms): 40 to 125 s each on 16 vCPUs (AMD EPYC, Intel Xeon).", "r²SCAN single point of a reference in our DFT code, 2 runs (1 to 2 atoms): 3 to 4 s each on 8 vCPUs (AMD EPYC)."]}